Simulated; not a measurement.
{"formula": "SbPO2F6", "space_group": "P-1", "property": "effective masses", "method": {"name": "r²SCAN+rVV10 without spin–orbit coupling or phonons, as the bare bands' conductivity masses, averaged over each edge's carriers at 300 K", "program": "The DFT code and BoltzTraP2 26.3.1"}, "notes": ["A carrier's mass is the harmonic mean over directions.", "The distance to the next band is the least at one k-point, among the states within 0.1 eV of the edge.", "A density-of-states mass gives the effective density of states at 300 K, and can lie under the conductivity mass where a band isn't parabolic.", "Values are capped at 50 mₑ. A heavier mass is only rough, and the interpolation's noise can make it far too light.", "Coordinates of k are in the reciprocal axes of the conventional cell.", "The remaining notes are on the crystal's structure and ground state.", "In a crystal of molecules, the gap in r²SCAN+rVV10 was typically 35 to 45% narrower than by G₀W₀ in our tests."], "caution": "Some of these results are doubtful; see the notes after them.", "structure": {"cell": {"a": 5.412, "b": 7.226, "c": 7.145, "alpha": 87.62, "beta": 77.6, "gamma": 84.26}, "sites": [["Sb", "2i", 0.0843, 0.2386, 0.2496], ["P", "2i", 0.2735, 0.8032, 0.3289], ["O", "2i", 0.054, 0.7263, 0.4664], ["O", "2i", 0.2885, 0.0099, 0.3263], ["F", "2i", 0.1126, 0.5476, 0.8038], ["F", "2i", 0.1801, 0.9138, 0.7432], ["F", "2i", 0.2277, 0.1845, -0.0064], ["F", "2i", 0.2657, 0.7388, 0.1315], ["F", "2i", 0.3512, 0.3724, 0.2778], ["F", "2i", 0.4781, 0.2862, 0.6314]], "relaxed_in": "r²SCAN+rVV10", "starting_structure": "a calculated one from the Materials Project"}, "values": {"electron_mass_mₑ": 0.99, "electron_masses_by_direction_mₑ": {"at 16° from [1−1−1]": 0.91, "at 22° from [11−1]": 1.0, "at 13° from [101]": 1.0}, "electron_density_of_states_mass_mₑ": 0.96, "effective_density_of_conduction_states_at_300_K_per_cm3": 2.3e+19, "conduction_bottom_at": "Γ", "distance_to_the_next_conduction_band_eV": 0.68, "hole_mass_mₑ": 35, "hole_masses_by_direction_mₑ": {"at 13° from [10−1]": 18, "at 6° from [1−11]": 47, "at 23° from [111]": "over 50"}, "hole_density_of_states_mass_mₑ": 18, "effective_density_of_valence_states_at_300_K_per_cm3": 1.9e+21, "valence_top_at": "zone-boundary point k = (0, 0.5, 0)", "distance_to_the_next_valence_band_eV": 0.3}, "ground_state": {"method": "r²SCAN+rVV10", "program": "dft", "energy_above_hull_meV_per_atom": 0, "magnetic_order": "none"}, "notes_on_the_results": {"notes": ["Holes, whose edge lies at the zone-boundary point k = (0, 0.5, 0): 18.1 mₑ at 13° from [10−1], 46.9 at 6° from [1−11] and 100 at 23° from [111], with a harmonic mean of 34.7. Their density-of-states mass, with all bands and valleys, is 17.8 mₑ. At the edge's own wavevector, the next band lies 0.39 eV lower. Among the states within 0.1 eV of the edge, that vertical distance falls to about 0.30 eV."], "on_the_method": {"known_error": "We have no test on crystals of molecules or on bands as narrow as its holes', whose masses depend strongly on the functional, and whose real carriers often hop as small polarons."}}, "run_times": {"this_property": ["r²SCAN+rVV10 single point with band energies, 6 runs (20 atoms, 40 k-points): from 6 s (bands at 1 k-point) to 25 s (bands at 320 k-points) on 16 vCPUs (AMD EPYC), summing to 90 s.", "BoltzTraP2, band interpolation and Boltzmann transport (20 atoms, 5 bands, 464 irreducible k-points): 10 s on 4 vCPUs (AMD EPYC).", "Together these used 25 vCPU-minutes."]}}